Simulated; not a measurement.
{"formula": "YPtAu2", "space_group": "I-4m2", "property": "optical response and colour of a metal", "method": {"name": "r²SCAN", "program": "dft", "known_error": "In our tests on 21 metals, its reflectance near 633 nm missed the measured one by 4 percentage points in the median, but by 19 to 28 in copper, TiN and AuAl₂, and in an earlier test by 38 in VN."}, "notes": ["The spectrum is that of independent particles, without local fields or spin–orbit coupling. The free electrons' damping isn't calculated, but taken as 0.1 eV. The transitions between bands are smeared by 0.1 eV, and their lifetimes, which would smooth peaks and dips, are left out.", "A reflectance is a flat surface's at normal incidence, and the colour is that of its mirror reflection in daylight. They and ε are means over polarisations. The film is free-standing and has that mean ε, and the sunlight is AM1.5G. The sphere is far smaller than the wavelength, and a value for a range is a mean over photon energy.", "r²SCAN puts the filled d bands of Au too high, so any transitions from them begin too low, in a true metal by some tenths of an eV.", "The lowest plasmon is taken as the first energy at which ε₁ rises through zero with an ε₂ under 2, or under 5 if that zero is sharp. The strongest peak of energy loss can lie far higher. Over 8 eV ε₁ often grazes zero, so the plasmon can be many eV wide, and another zero could have counted. Its energy hasn't been tested against measurement."], "values": {"unscreened_plasma_energy_of_free_electrons_eV": 4.86, "polarisation_of_plasmon_and_onset": "none, as they are those of the mean ε", "lowest_plasmon_eV": 12.08, "interband_onset_eV": null, "reflectance_percent": {"450 nm": 53, "550 nm": 52, "633 nm": 57, "650 nm": 57}, "permittivity_at_633_nm": {"ε1": 0.82, "ε2": 26}, "interband_ε2": {"0.5 eV": 9.9, "0.75 eV": 16, "1 eV": 15, "1.25 eV": 20, "1.5 eV": 23, "2 eV": 24, "3 eV": 15, "5 eV": 7.7}, "colour_CIELAB": {"L*": 78, "a*": 3, "b*": 1, "C*": 3}, "sunlight_absorbed_by_an_opaque_piece_percent": 46, "daylight_through_a_10_nm_film_percent": 22, "width_of_hyperbolic_range_eV": 0.0, "absorption_of_a_small_sphere_in_water_um2_per_um3": {"400 to 700 nm": 13, "700 to 1350 nm": 5.2}, "mean_interband_ε2_from_800_to_2500_nm": 17}, "structure": {"cell": {"a": 4.158, "c": 8.653}, "sites": [["Y", "2a", 0, 0, 0], ["Pt", "2c", 0, 0.5, 0.25], ["Au", "2b", 0, 0, 0.5], ["Au", "2d", 0, 0.5, 0.75]], "relaxed_in": "r²SCAN", "starting_structure": "a calculated one from the Alexandria database"}, "ground_state": {"method": "r²SCAN", "program": "dft", "energy_above_hull_meV_per_atom": 69, "magnetic_order": "none"}, "notes_on_the_results": {"notes": ["The free electrons' plasma energy is 4.86 eV (4.8 across c and 4.9 along c). The mean ε₁ first rises through zero at 0.96 eV, but with an ε₂ of 17 that is too damped to count as a plasmon. The lowest zero that is sharp, or has little loss, is the plasmon at 12.08 eV.", "Up to 8 eV, the mean ε₂ of the transitions between bands has a local peak of 28 at 1.9 eV. It is already over 1 at 0.3 eV, the lowest energy that is looked at, so no onset is given. A clear window, in which it stays under 1 just above the plasmon, is looked for only where the plasmon lies under 5 eV.", "At 633 nm, by axis, ε is −3.1 + 30i across c and 8.7 + 19i along c. Depending on the polarisation, it reflects 62% across c and 48% along c, a contrast of 13 points by the unrounded values.", "The absorption of a small sphere of it in water has no strong, clear peak between 0.5 and 5 eV, but rises to 59 μm² per μm³ by 5 eV. The sphere's plasmon needs ε₁ near −3.5 and a small ε₂.", "From 2.88 eV to 3.73 eV, ε₁ is negative for one polarisation and positive for another, and that is the widest of several such stretches. But to count as hyperbolic it has to be larger in size than ε₂ in both, and no such range is 0.05 eV wide. Within that stretch it comes nearest at 3.14 eV, where ε is −2.0 + 15i across c and 2.1 + 15i along c."]}, "run_times": {"this_property": ["r²SCAN single point with independent-particle optics (4 atoms, 864 k-points, 67 bands, k·p interpolation between the k-points): 75 s on 4 vCPUs (Intel Xeon)."]}}